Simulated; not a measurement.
{"formula": "ScNi2Al4", "space_group": "Pnma", "property": "plasma frequency and Fermi velocity", "method": {"name": "r²SCAN", "program": "The DFT code and BoltzTraP2 26.3.1", "known_error": "In our tests on 28 metals, its plasma frequencies missed the measured ones by 13% in the median and were mostly too high, most of all in the magnets Fe and FeSn, at 1.7 and 2.6 times the measured."}, "notes": ["BoltzTraP2 interpolated the bands from 648 irreducible k-points. The sums over the Fermi surface are at 300 K, without spin–orbit coupling. The plasma frequency is Drude's, unscreened. All electrons are taken to have one mean free path λ, which isn't calculated. Correlations that make electrons heavier are left out."], "structure": {"cell": {"a": 16.457, "b": 4.019, "c": 6.251}, "sites": [["Sc", "4c", 0.1404, 0.25, 0.0215], ["Ni", "4c", 0.2165, 0.25, 0.5334], ["Ni", "4c", 0.4589, 0.25, 0.7416], ["Al", "4c", 0.0716, 0.25, 0.5017], ["Al", "4c", 0.3039, 0.25, 0.2349], ["Al", "4c", 0.3127, 0.25, 0.8238], ["Al", "4c", 0.4687, 0.25, 0.3481]], "relaxed_in": "r²SCAN", "starting_structure": "a calculated one from the Alexandria database"}, "values": {"plasma_frequency_eV": 4.26, "rms_fermi_velocity_1e5_m_per_s": 5.1, "resistivity_times_mean_free_path_1e-16_ohm_m2": 14.2, "lowest_plasma_frequency_eV": 2.19, "highest_plasma_frequency_eV": 5.98, "resistivity_times_mean_free_path_along_best_axis_1e-16_ohm_m2": 7.32, "resistivity_times_mean_free_path_along_worst_axis_1e-16_ohm_m2": 47.0}, "ground_state": {"method": "r²SCAN", "program": "dft", "energy_above_hull_meV_per_atom": 54, "magnetic_order": "none"}, "notes_on_the_results": {"notes": ["The plasma frequency is 5.98 eV along b, 3.73 along c and 2.19 along a, with a root mean square of 4.26. On their own k-mesh, these sums have 0.40 states per eV and atom at the Fermi level.", "The resistivity times λ is 7.32 × 10⁻¹⁶ Ω m² along b, 19.0 along c and 47.0 along a, with a harmonic mean of 14.2."]}, "run_times": {"this_property": ["r²SCAN single point with band energies, 7 runs (28 atoms, 120 k-points): from 17 s (bands at 104 k-points) to 98 s (bands at 320 k-points) on 16 vCPUs, summing to 6.3 min.", "BoltzTraP2, band interpolation and Boltzmann transport, 4 runs (28 atoms): from 4 s (15 bands, 45 irreducible k-points) to 7 s (15 bands, 648 irreducible k-points) on 4 vCPUs (AMD EPYC), summing to 22 s.", "Together these used 1.7 vCPU-hours."]}}